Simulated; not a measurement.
{"formula": "SiC", "space_group": "P3m1", "property": "point defect", "of": {"defect": "Ti on Si's site", "site": ["Si", "1b", "1/3", "2/3", 0.6005]}, "method": {"name": "HSE06 supercell at one k-point, with the atoms held where r²SCAN left them after a search in PBEsol, and corrected for its size", "program": "VASP 6.6.1, with our DFT code for the band gap and the permittivities, and pydefect 0.10.1 for the correction", "known_error": "This sort of defect wasn't checked systematically, but donors' levels deeper than 0.1 eV were 0.3 eV from measured ones on average, and anion vacancies' 0.5 eV."}, "notes": ["VASP then ran HSE06 on one of the defect's structures and on the perfect cell, with the atoms held. Those are the states that were stable in r²SCAN or might become so, with any other spin that lay lowest in PBEsol but that neither of the two could hold, and the hybrid hasn't tested any other charge. The valence-band top is the perfect cell's highest level, moved by r²SCAN's step from its k-point to the true top, and the gap of 2.6 eV is HSE06's by our DFT code.", "Where Ti has a partly filled d or f shell, its levels are less sure, since its structures and spins come from semilocal functionals, and a hybrid too can misplace such a shell.", "An electron that might trap itself beside it wasn't sought. Only the nearest neighbours are listed, so longer bonds may be left out.", "The remaining notes are on the crystal's structure and ground state.", "The gap in r²SCAN is typically 20 to 30% too narrow, by our tests."], "caution": "Some of these results are doubtful; see the notes after them.", "structure": {"cell": {"a": 3.078, "c": 12.593}, "sites": [["Si", "1a", 0, 0, 0], ["Si", "1a", 0, 0, 0.4005], ["Si", "1b", "1/3", "2/3", 0.2001], ["Si", "1b", "1/3", "2/3", 0.6005], ["Si", "1c", "2/3", "1/3", 0.8003], ["C", "1a", 0, 0, 0.15], ["C", "1a", 0, 0, 0.5509], ["C", "1b", "1/3", "2/3", 0.3505], ["C", "1b", "1/3", "2/3", 0.7505], ["C", "1c", "2/3", "1/3", 0.9503]], "relaxed_in": "r²SCAN", "starting_structure": "a calculated one from the Materials Project"}, "values": {"host_band_gap_eV": 2.63, "stable_charges": [0], "transition_levels": []}, "ground_state": {"method": "r²SCAN", "program": "our DFT code", "energy_above_hull_meV_per_atom": 0, "magnetic_order": "none"}, "notes_on_the_results": {"notes": ["Charges from +2 to −2 were calculated, in a supercell of 120 atoms whose images lie 10.7 Å apart. There, at one mean-value k-point, away from Γ, VASP relaxed 17 defect structures with PBEsol, and then, with r²SCAN, the best at each charge that the defect held. A relaxation stops, often at its first step in the second functional, once it is predicted to gain under 4 meV more in the first or 8 meV in the second, and that gain is counted. One that runs out of steps may have up to 50 meV left. The size correction (after Kumagai and Oba) uses a static permittivity of 9.8 to 10.2 by axis. Of three sites it is on the one that is lowest at a charge of 0, by 0.07 and 0.07 eV in PBEsol. Its other charges were started only there, and on another site its levels may differ. Of the five sites that Si has, only three were calculated.", "The defect is neutral at every Fermi level, with no level found in the gap. No positive state was found to be stable in the gap. No negative state was found to be stable in the gap.", "Counting from the valence-band top, the study from r²SCAN's energies, in the same gap, has no level in the gap.", "At a charge of 0, it has 4 C at 2.00 Å, where Si had 4 C at 1.89 Å.", "HSE06 often makes so wide a gap too narrow, by a few tenths of an eV or, in the widest, by over 2 eV, so levels may lie further from one edge or both than is given, and one just inside the true gap may be missed.", "Another form of this crystal is 1 meV per atom lower, so this one may be unstable to a distortion that this supercell can't hold.", "The remaining notes are on the crystal's structure and ground state.", "Another structure of this formula is level with the crystal within the error of its estimate. The estimate rests on a stored DFT result in VASP's r²SCAN, shifted by a fit to the scale of our DFT code's r²SCAN. Only the shift depends on a structure that a learned potential relaxed."]}, "run_times": {"this_property": ["Our DFT code, r²SCAN single point (10 atoms, 144 k-points): 7 s on 4 vCPUs (AMD EPYC).", "Our DFT code, HSE06 single point with band energies (10 atoms, 144 k-points, bands at 1 k-point): 27 s on 16 vCPUs (AMD EPYC).", "Our DFT code, r²SCAN single point with band energies (10 atoms, 225 k-points, bands at 4 k-points): 5 s on 4 vCPUs (AMD EPYC).", "Our DFT code, r²SCAN DFPT Γ-point phonons, permittivity and Born charges with their ground state (10 atoms, 144 k-points, further k-points of its own for the field's response): 15 s on 16 vCPUs (AMD EPYC).", "pydefect, finite-size charge corrections, 14 runs: 2 to 3 s each on 4 vCPUs (AMD EPYC), summing to 38 s.", "Its runs, timed or not, include those on the perfect crystal, and the semilocal search for the defect's structures."]}}